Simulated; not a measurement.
{"formula": "GaPaF6", "space_group": "Fm-3m", "property": "band gap", "method": {"name": "HSE06, without phonons or spin–orbit coupling, but for the values that name the coupling", "program": "dft", "known_error": "In our three tests on gaps that end in an empty f level, HSE06 without spin–orbit coupling lay 0 to 1.1 eV above the measured optical gap."}, "notes": ["The change that spin–orbit coupling makes to the gap is from HSE06 made self-consistent with it.", "The remaining notes are on the crystal's structure and ground state.", "Few compounds of Pa have been made, so a missing competing phase is likelier than usual."], "structure": {"cell": {"a": 9.376}, "sites": [["Ga", "4a", 0, 0, 0], ["Pa", "4b", 0.5, 0.5, 0.5], ["F", "24e", 0.2755, 0, 0]], "relaxed_in": "r²SCAN", "starting_structure": "a calculated one from the Alexandria database"}, "values": {"band_gap_eV": 3.79, "gap_type": "indirect, but nearly direct", "valence_top_at": "L", "conduction_bottom_at": "Γ", "least_direct_gap_eV": 3.8, "least_direct_gap_at": "L", "band_gap_with_spin_orbit_eV": 3.72, "gap_type_with_spin_orbit": "direct, or nearly so", "least_direct_gap_with_spin_orbit_eV": 3.72}, "ground_state": {"method": "r²SCAN", "program": "dft", "energy_above_hull_meV_per_atom": 181, "band_gap_eV": 2.57, "band_gap_with_spin_orbit_eV": 2.5, "magnetic_order": "none"}, "run_times": {"this_property": ["HSE06 single point (8 atoms, 4×4×4 k-mesh): 18 s on 16 vCPUs (AMD EPYC).", "HSE06 single point with band energies (8 atoms, 16 k-points, bands at 1 k-point): 8 s on 16 vCPUs (AMD EPYC).", "HSE06+SOC single point with band energies (8 atoms, 16 k-points, bands at 1 k-point): 50 s on 16 vCPUs (Intel Xeon).", "Together these used 20 vCPU-minutes."]}}